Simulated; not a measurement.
{"formula": "DyAl3Cl12", "space_group": "P3_112", "property": "surface energy and band edges", "of": {"face": "(1 0 -1 2)", "terminations": ["Cl, with 2 Cl at 0.53 Å beneath it as cut", "Cl, with Cl at 0.16 Å and 2 Cl at 0.62 Å beneath it as cut"]}, "method": {"name": "r²SCAN+rVV10 on a slab, with HSE06 for the band edges that are marked so", "program": "our DFT code", "known_error": "In our tests on ten faces, ionisation energies were on average 0.4 eV off in HSE06 and 0.8 in r²SCAN, and up to 1.1 and 1.7 too low (MgO), and seven faces' affinities 0.3 and 0.4 eV off on average, and up to 0.9 and 1.2; the surface energy is untested."}, "notes": ["The band edges are the crystal's own, and leave out the face's states in the gap, which either side may hold.", "Layers, chains or molecules can stay where the learned potential left them, with forces under the limit, so the outer atoms' moves are unsure.", "The cut isn't flat, but goes round some atoms.", "The cut breaks 1.6 Dy–Cl (2.73 to 2.86 Å) and 0.8 Al–Cl (2.14 to 2.21 Å) bonds per nm², for the two new faces together.", "The slab's two sides differ, so its energy and stress are their means, and any pair of numbers is in the order of the terminations.", "The band edges leave out the 4f levels of Dy, which may really lie in the gap and set the ionisation energy or the affinity.", "The slab is bare and stoichiometric. A learned potential (PET-OMat) chose its cut and starting positions, from which r²SCAN+rVV10 relaxed it, with its middle held. A reconstruction may have been missed.", "The remaining notes are on the crystal's structure and ground state.", "Dy is calculated as trivalent, with its 4f electrons held in the core, so their moment and levels are left out. Its PAW file is pslibrary's, regenerated with an added f projector that was set by agreement with VASP.", "The gap in r²SCAN+rVV10 is usually too narrow, but the 4f levels that are left out, above all Pr's and Tb's, can really lie inside a wide gap, and make the real one narrower still."], "caution": "Some of these results are doubtful; see the notes after them.", "values": {"mean_surface_energy_J_per_m2": 0.21, "ionisation_energy_eV": [8.4, 8.24], "electron_affinity_eV": [3.68, 3.52], "ionisation_energy_hse06_eV": [9.03, 8.87], "electron_affinity_hse06_eV": [3.32, 3.16], "filled_surface_states_above_valence_top_eV": 1.03, "empty_surface_states_below_conduction_bottom_eV": 0.59, "mean_tensile_surface_stress_averaged_over_directions_N_per_m": 0.0, "outer_atoms_move_out_from_slab_middle_A": [{"Cl": -0.2}, {"Cl": 0.26}]}, "structure": {"cell": {"a": 10.331, "c": 15.305}, "sites": [["Dy", "3a", 0.1689, 0.8311, "1/3"], ["Al", "3b", 0.9286, 0.0714, "5/6"], ["Al", "6c", 0.0305, 0.4434, 0.2653], ["Cl", "6c", 0.0092, 0.1754, 0.5147], ["Cl", "6c", 0.0208, 0.4775, 0.6087], ["Cl", "6c", 0.1589, 0.3401, 0.2846], ["Cl", "6c", 0.1616, 0.5028, 0.8041], ["Cl", "6c", 0.2796, 0.1297, 0.3849], ["Cl", "6c", 0.5007, 0.1808, 0.8753]], "relaxed_in": "r²SCAN+rVV10", "starting_structure": "a measured one from the Crystallography Open Database", "slab": {"atoms": 144, "thickness_A": 17.4, "surface_cell": {"a": 10.33, "b": 23.55, "gamma": 90.0}}}, "ground_state": {"method": "r²SCAN+rVV10", "program": "our DFT code", "energy_above_hull_meV_per_atom": 39, "magnetic_order_without_4f_moments": "none"}, "notes_on_the_results": {"notes": ["Relaxing forms new Al–Cl bonds of 2.32 Å in place of severed ones.", "It moves Cl atoms by up to 2.4 Å, so the values are of a face that has rearranged, and may no longer end as it was cut.", "Another cut of this face, which the learned potential puts about as low or lower, wasn't calculated to the end or failed a check.", "The remaining notes are on the crystal's structure and ground state.", "Its volume ends 5% smaller than in the measured structure from which it began. The calculation leaves out thermal and zero-point expansion."]}, "run_times": {"this_property": ["The learned potential PET-OMat, first guess at the structure, which DFT may not use (48 atoms): 19 s on 4 vCPUs (AMD EPYC).", "The learned potential PET-OMat, screening and relaxations of candidate slabs, 6 runs: from 8 s (at most 128 atoms) to 8.8 min (at most 200 atoms, 8 faces) on 16 vCPUs, summing to 26 min.", "Our DFT code, r²SCAN+rVV10 single point, 19 runs: from 13 s (48 atoms, 10 k-points) to 14 min (144 atoms, 18 k-points, cell with vacuum) on 16 vCPUs, summing to 40 min.", "Our DFT code, r²SCAN+rVV10 relaxation in a fixed cell, 6 runs (cell with vacuum): from 2.0 min (144 atoms, 4 k-points, 8 steps) to 6.1 min (96 atoms, 2 k-points, 9 steps) on 16 vCPUs, summing to 20 min.", "Our DFT code, r²SCAN+rVV10 single point with band energies, 3 runs: from 9 s (48 atoms, 2×2×2 k-mesh, bands at 1 k-point) to 9.7 min (144 atoms, 4 k-points, bands at 14 k-points, cell with vacuum) on 16 vCPUs, summing to 13 min.", "Our DFT code, HSE06 single point, 3 runs: from 94 s (48 atoms, 3 k-points) to 42 min (96 atoms, 2 k-points, cell with vacuum) on 32 vCPUs, summing to 56 min.", "Together these used 56 vCPU-hours.", "These runs were for 6 cuts of its faces together."]}}